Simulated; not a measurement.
{"formula": "Sc2Rh5B4", "space_group": "Fmmm", "property": "optical response and colour of a metal", "method": {"name": "r²SCAN", "program": "dft", "known_error": "In our tests on 21 metals, its reflectance near 633 nm missed the measured one by 4 percentage points in the median, but by 19 to 28 in copper, TiN and AuAl₂, and in an earlier test by 38 in VN."}, "notes": ["The spectrum is that of independent particles, without local fields or spin–orbit coupling. The free electrons' damping isn't calculated, but taken as 0.1 eV. The transitions between bands are smeared by 0.1 eV, and their lifetimes, which would smooth peaks and dips, are left out.", "A reflectance is a flat surface's at normal incidence, and the colour is that of its mirror reflection in daylight. They and ε are means over polarisations. The film is free-standing and has that mean ε, and the sunlight is AM1.5G. The sphere is far smaller than the wavelength, and a value for a range is a mean over photon energy.", "The lowest plasmon is taken as the first energy at which ε₁ rises through zero with an ε₂ under 2, or under 5 if that zero is sharp. The strongest peak of energy loss can lie far higher. Over 8 eV ε₁ often grazes zero, so the plasmon can be many eV wide, and another zero could have counted. Its energy hasn't been tested against measurement."], "structure": {"cell": {"a": 5.348, "b": 9.396, "c": 11.193}, "sites": [["Sc", "8i", 0, 0, 0.3604], ["Rh", "4a", 0, 0, 0], ["Rh", "8e", 0.25, 0.25, 0], ["Rh", "8f", 0.25, 0.25, 0.25], ["B", "16m", 0, 0.1504, 0.1362]], "relaxed_in": "r²SCAN", "starting_structure": "a calculated one from the Alexandria database"}, "values": {"unscreened_plasma_energy_of_free_electrons_eV": 3.26, "least_unscreened_plasma_energy_over_polarisations_eV": 2.69, "polarisation_of_plasmon_and_onset": "along b", "lowest_plasmon_eV": 13.59, "interband_onset_eV": null, "reflectance_percent": {"450 nm": 44, "550 nm": 54, "633 nm": 57, "650 nm": 57}, "permittivity_at_633_nm": {"ε1": -0.7, "ε2": 24}, "interband_ε2": {"0.5 eV": 23, "0.75 eV": 27, "1 eV": 41, "1.25 eV": 33, "1.5 eV": 26, "2 eV": 22, "3 eV": 12, "5 eV": 8.7}, "plasmonic_quality_−ε1/ε2_at_633_nm": 0.03, "colour_CIELAB": {"L*": 78, "a*": 0, "b*": 8, "C*": 8}, "sunlight_absorbed_by_an_opaque_piece_percent": 45, "daylight_through_a_10_nm_film_percent": 24, "width_of_hyperbolic_range_eV": 0.0, "absorption_of_a_small_sphere_in_water_um2_per_um3": {"400 to 700 nm": 16, "700 to 1350 nm": 4.4}, "mean_interband_ε2_from_800_to_2500_nm": 31}, "ground_state": {"method": "r²SCAN", "program": "dft", "energy_above_hull_meV_per_atom": 47, "magnetic_order": "none"}, "notes_on_the_results": {"notes": ["The free electrons' plasma energy is 3.26 eV (2.7 along a, 3.6 along b and 3.5 along c). The plasmon is given for light polarised along b, where the crystal conducts best. That polarisation's ε₁ first rises through zero at 0.62 eV, but with an ε₂ of 19 that is too damped to count as a plasmon. The lowest zero that is sharp, or has little loss, is the plasmon at 13.59 eV.", "Up to 8 eV, the mean ε₂ of the transitions between bands has a local peak of 41 at 1.0 eV. For light polarised along b, the ε₂ of the transitions between bands is already over 1 at 0.3 eV, the lowest energy that is looked at, so no onset is given. A clear window, in which it stays under 1 just above the plasmon, is looked for only where the plasmon lies under 5 eV.", "At 633 nm, by axis, ε is 5.4 + 24i along a, −1.6 + 19i along b and −5.9 + 28i along c. Depending on the polarisation, it reflects 53% along a, 55% along b and 63% along c, a contrast of 10 points.", "The absorption of a small sphere of it in water has no strong, clear peak between 0.5 and 5 eV, but rises to 53 μm² per μm³ by 5 eV. The sphere's plasmon needs ε₁ near −3.5 and a small ε₂.", "From 1.81 eV to 2.70 eV, ε₁ is negative for one polarisation and positive for another, and that is the widest of several such stretches. But to count as hyperbolic it has to be larger in size than ε₂ in both, and no such range is 0.05 eV wide. Within that stretch it comes nearest at 1.97 eV, where ε is 5.2 + 23i along a, −1.7 + 19i along b and −6.1 + 27i along c."]}, "run_times": {"this_property": ["r²SCAN single point with independent-particle optics (11 atoms, 8×8×8 k-mesh, 141 bands, k·p interpolation between the k-points): 2.9 min on 4 vCPUs (Intel Xeon)."]}}